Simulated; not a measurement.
{"formula": "RhSbSe", "space_group": "P2_13", "property": "Raman spectrum", "method": {"name": "harmonic modes at Γ, from force constants, Born charges and Raman tensors by perturbation theory in r²SCAN, with Placzek's formula for a powder's areas at 532 nm and 300 K, off resonance", "program": "The DFT code, with our own scripts for the modes, their symmetries and their areas", "known_error": "In our tests on 40 insulators, half of 110 measured Raman lines were met within 1.4%, and nine in ten within 7%; the line of largest area was the one that is measured strongest in 8 of 10 crystals (whose spectra we took from memory), and no efficiency was set against a measured one."}, "notes": ["Strongest means of largest area. Widths aren't calculated, and a narrow line may stand taller.", "Only a few kinds of bond are examined in naming a mode's motion, so it may also stretch others.", "The values leave out spin–orbit coupling."], "caution": "Some of these results are doubtful; see the notes after them.", "structure": {"cell": {"a": 6.224}, "sites": [["Rh", "4a", 0.2539, 0.2539, 0.2539], ["Sb", "4a", 0.6271, 0.6271, 0.6271], ["Se", "4a", 0.8713, 0.8713, 0.8713]], "relaxed_in": "r²SCAN", "starting_structure": "a calculated one from the Materials Project"}, "values": {"lines_allowed_by_symmetry": 14, "strongest_line_cm-1": 212, "strongest_line_percent_of_area": 30, "strongest_line_efficiency_1e-9_per_cm_per_sr": 6600, "total_efficiency_1e-9_per_cm_per_sr": 22000, "lines": [{"frequency_cm-1": 104, "symmetry": "A", "area_percent_of_strongest": 82, "kinetic_energy_and_motion": "Sb 63%, Se 23%"}, {"frequency_cm-1": 106, "symmetry": "T", "area_percent_of_strongest": 2, "kinetic_energy_and_motion": "Sb 47%, Rh 27%, Se 26%"}, {"frequency_cm-1": 119, "symmetry": "E", "area_percent_of_strongest": 4, "kinetic_energy_and_motion": "Sb 51%, Rh 36%"}, {"frequency_cm-1": 156, "symmetry": "T", "area_percent_of_strongest": 11, "kinetic_energy_and_motion": "Sb 81%"}, {"frequency_cm-1": 168, "symmetry": "E", "area_percent_of_strongest": 34, "kinetic_energy_and_motion": "Se 71%, Sb 27%"}, {"frequency_cm-1": 173, "symmetry": "T", "area_percent_of_strongest": 26, "kinetic_energy_and_motion": "Se 63%, Sb 19%, Rh 18%; stretches Rh–Se"}, {"frequency_cm-1": 185, "symmetry": "A", "area_percent_of_strongest": 36, "kinetic_energy_and_motion": "Rh 77%, Sb 22%"}, {"frequency_cm-1": 189, "symmetry": "T", "area_percent_of_strongest": 4, "kinetic_energy_and_motion": "Rh 67%, Sb 18%; stretches Rh–Sb and Rh–Se"}, {"frequency_cm-1": 199, "symmetry": "T", "area_percent_of_strongest": 1, "kinetic_energy_and_motion": "Se 68%, Sb 17%, Rh 16%; stretches Rh–Se"}, {"frequency_cm-1": 212, "symmetry": "A", "area_percent_of_strongest": 100, "kinetic_energy_and_motion": "Se 77%, Sb 15%"}, {"frequency_cm-1": 217, "symmetry": "T", "area_percent_of_strongest": "<1", "kinetic_energy_and_motion": "Rh 53%, Sb 40%; stretches Rh–Sb"}, {"frequency_cm-1": 223, "symmetry": "E", "area_percent_of_strongest": 25, "kinetic_energy_and_motion": "Rh 62%, Sb 22%, Se 16%; stretches Rh–Sb and Rh–Se"}, {"frequency_cm-1": 225, "symmetry": "T", "area_percent_of_strongest": "<1", "kinetic_energy_and_motion": "Se 65%, Sb 20%, Rh 15%"}, {"frequency_cm-1": 243, "symmetry": "T", "area_percent_of_strongest": 2, "kinetic_energy_and_motion": "Rh 57%, Se 24%, Sb 18%; stretches Rh–Sb and Rh–Se"}], "optical_modes_by_where_symmetry_allows_them": {"Raman": "3A + 3E", "Raman and infrared": "8T"}, "mean_electronic_permittivity": 19.67}, "ground_state": {"method": "r²SCAN", "program": "dft", "energy_above_hull_meV_per_atom": 0, "magnetic_order": "none"}, "notes_on_the_results": {"notes": ["The line at 104 cm⁻¹ is 82% as strong as the strongest, so a small error could make them change places.", "In the vibration at 212 cm⁻¹, with the largest move of an atom taken as 0.1 Å, the first-order changes of length include +0.03 Å for Rh–Se (2.57 Å long) and −0.14 Å for Sb–Se (2.63 Å long).", "With a least direct gap of only 1.21 eV in r²SCAN, the Raman strengths are rough, and in our test a gap of 1.2 eV gave ZnO the wrong strongest line. They grow fast as a gap narrows, so any error in the gap shows in them, and a laser of 2.33 eV that is near the real gap, or above it, gives other strengths, by resonance.", "Polar modes are given at their transverse frequencies, with only the Raman area that is scattered within about 15 cm⁻¹ of those. Their longitudinal and oblique waves scatter at other frequencies, up to 255 cm⁻¹, and are left out of the lines, the total and the shares.", "A separate calculation of its harmonic spectrum, by frozen waves, found no imaginary mode at its own wavevectors.", "The remaining notes are on the crystal's structure and ground state.", "Without spin–orbit coupling, a narrow gap in r²SCAN of a compound of Sb, Te, Hg or Tl can be too wide as well as too narrow."]}, "run_times": {"this_property": ["r²SCAN DFPT Γ-point phonons, permittivity and Born charges with their ground state (12 atoms, 5×5×5 k-mesh, further k-points of its own for the field's response): 73 s on 16 vCPUs (AMD EPYC).", "r²SCAN DFPT Raman tensors and χ⁽²⁾ with their ground state (12 atoms, 4×4×4 k-mesh, 6×6×6 k-mesh for the density and further k-points of its own for the field's response): 2.7 min on 16 vCPUs (AMD EPYC).", "Together these used 62 vCPU-minutes."]}}